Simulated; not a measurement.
{"formula": "Co3O2F4", "space_group": "C2/m", "property": "Bader charges", "method": {"name": "r²SCAN+U (U = 2.3 eV on Co), with Bader's analysis of the density", "program": "our DFT code", "known_error": "In our tests on over 100 crystals, our DFT code's and VASP's mean charges of an element differed by 0.01 e in the median, and by about 0.3 e at most, in perchlorates, where our DFT code's match a calculation with all the electrons."}, "notes": ["Sites are numbered by element in the order of the structure's list, and are given only where an element's atoms differ by 0.05 e or more.", "A Bader charge is not an oxidation state: in a salt it's usually smaller, and in an alloy it also counts how the atoms share the space.", "Our own script averages the atoms' charges, and gives any maximum of the density on a bond between two like atoms of a non-metal or metalloid to those atoms.", "The remaining notes are on the crystal's structure and ground state.", "In our tests on five chlorides and bromides, the gap in r²SCAN with a U was up to 1.5 eV too narrow. We have tested no fluoride, whose gap may be several eV too narrow.", "r²SCAN+U can choose the wrong magnetic order, or give one to a crystal that really has none."], "structure": {"cell": {"a": 6.212, "b": 6.748, "c": 9.321, "beta": 89.95}, "sites": [["Co", "2a", 0, 0, 0], ["Co", "2d", 0, 0.5, 0.5], ["Co", "4i", -0.002, 0, 0.3418], ["Co", "4i", 0.4655, 0, 0.8333], ["O", "4i", 0.1867, 0, 0.8305], ["O", "4i", 0.2058, 0, 0.4994], ["F", "4g", 0, 0.3061, 0], ["F", "4i", 0.2193, 0, 0.1696], ["F", "8j", 0.0041, 0.3026, 0.3295]], "relaxed_in": "r²SCAN+U (U = 2.3 eV on Co)", "starting_structure": "a calculated one from the Materials Project"}, "values": {"mean_charges_e": {"Co": 1.71, "O": -1.05, "F": -0.76}, "charges_of_unlike_sites_e": {"Co1": 1.55, "Co2": 1.8, "Co3": 1.67, "Co4": 1.8}, "mean_basin_volumes_Å3": {"Co": 8.3, "O": 12.6, "F": 11.9}}, "ground_state": {"method": "r²SCAN+U", "program": "our DFT code", "energy_above_hull_meV_per_atom": 97, "magnetic_order": "ferrimagnetic", "kind_of_order_is_decided_in_this_method": false}, "notes_on_the_results": {"notes": ["The remaining notes are on the crystal's structure and ground state.", "Another structure of this formula, one from the Materials Project in space group Pmn2_1, lies 18 meV per atom below the crystal."]}, "run_times": {"this_property": ["Our DFT code, r²SCAN+U single point with Bader charges (18 atoms, 192 k-points, spin-polarised): 80 s on 16 vCPUs (Intel Xeon)."]}}